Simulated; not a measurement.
{"title": "On fluorinated α-Al₂O₃(0001), with 15.3 F per nm², SiHCl(CH₃)₂ hands one Cl to one Al atom, and leaves with one of the surface's halogen atoms", "sort": "barrier of a ligand exchange", "process": "A model of a step in thermal atomic layer etching. Materials and reagents are varied systematically, so this pair needn't be a known or workable etch.", "equation": "F* + SiHCl(CH₃)₂ → Cl* + SiHF(CH₃)₂", "notation": "A star marks what is bound to the surface. Each gas is the one written molecule, though some would condense or form dimers, as those of Al and Ga do strongly.", "surface": "fluorinated α-Al₂O₃(0001), with 15.3 F per nm². The reacting atom is one of the top Al atoms, chosen for its bonds to F. It starts with 3 O and 3 F as neighbours, of which no F is terminal. Only paths that hand the ligand to that atom were searched.", "series": [{"series": "On fluorides and fluorinated surfaces, SiHCl(CH₃)₂ hands one Cl to a metal atom, and leaves with one of the surface's halogen atoms", "what_changes": "the surface", "here": "fluorinated α-Al₂O₃(0001), with 15.3 F per nm²"}, {"series": "On surfaces of Al₂O₃ that end in a halide, SiHCl(CH₃)₂ hands one Cl to a metal atom, and leaves with one of the surface's halogen atoms", "what_changes": "the face or the site", "here": "fluorinated α-Al₂O₃(0001), with 15.3 F per nm²"}, {"series": "On fluorinated α-Al₂O₃(0001), with 15.3 F per nm², a reagent hands one Cl to one Al atom, and leaves with one of the surface's halogen atoms", "what_changes": "the reagent", "here": "SiHCl(CH₃)₂"}, {"series": "On fluorinated α-Al₂O₃(0001), with 15.3 F per nm², a compound of Si hands one Cl to one Al atom, and leaves with one of the surface's halogen atoms", "what_changes": "the ligands that stay", "here": "SiHCl(CH₃)₂"}], "method": {"slab": "The slab was cut from the bulk crystal, with 4 Al–O₃–Al layers, of which the lowest is held. Each outer Al and its three O were replaced by three F. Its back has the same ending, which is held too. For this record DFT relaxed all but the 28 held atoms of the slab's 126 (Al₄₂O₄₂F₄₂), in a periodic cell of 12.58 by 12.58 Å at 120° (1.37 nm²) that is 25 Å high.", "dft": "Plane-wave PAW DFT, with a cutoff of 570 eV (around which the plane waves fade out), the Γ point alone, Gaussian smearing of 0.02 eV and a dipole correction. Each gas is one molecule in a box, at the same cutoff. Structures were converged on r²SCAN+rVV10's own forces, to 0.03 eV/Å unless a doubt says otherwise, by our optimiser, in which a learned potential only chooses the next point. Each energy is then a single point with a search for lower electronic states, magnetic ones included. The values in HSE06-D3(BJ), rev-vdW-DF2, RPBE and ωB97M-V are such single points on r²SCAN+rVV10's structures, and not those methods' own minima or saddles. RPBE has no dispersion term, so can put a state that dispersion binds, as it does a large adsorbed molecule, far too high.", "search": "Paths were searched with the potential PET-MAD (PET-MAD-S 1.6, learned from r²SCAN without spin), with D3(BJ) added. From 16 choices of reacting atoms it relaxed 218 poses with the bonds half made, tried to climb from 32 of them to saddles, and drove the bonds from 20 other starts, and found 52 paths, repeats included. The choices were of these sorts: Si goes to a bridging F of the same Al atom; Si goes to a bridging F that isn't bonded to that Al atom. 4 of the lowest paths were then tried in DFT. The record gives one that runs downhill from the gas if there is one, and otherwise the lowest, preferring those without side reactions. Each saddle has a negative curvature in DFT, and was followed down on both sides. A lower path, or another reaction altogether, may exist. Any barrier between the gas and the path's start wasn't searched for in DFT. Where a path's products lie above its saddle, it was ranked mostly by their energy in the potential. The potential also searched for deeper bound states, from about 30 starts in which the ligand had already passed. In r²SCAN+rVV10, none had a rise to the products over 0.1 eV above the path's largest.", "zero_point_terms": "They are harmonic, from the vibrations of 17 atoms at and around the reacting bonds, with all the others held. None is given for a value whose free molecule isn't wholly among those atoms.", "warnings": "The optimiser's points go through the program's interface for dynamics, which can warn of a trajectory's energy whenever the search jumps to an unrelated structure. A real change of electronic state at a given structure shows against its single point, and is then listed as a doubt."}, "known_errors": ["This sort missed our check against the temperatures at which chlorosilanes begin to exchange Cl for F on fluoride powders, which tests only an order. Over 14 cases, the path's highest point over the free reagent in r²SCAN+rVV10 put 16 of 22 like pairs (73%) in the measured order, where the mark was 75% and chance gives 50%. No other reagent or sort of surface was tested. Si(CH₃)₄, which doesn't react, lay above SiCl₄ on 5 of the 5 fluorides that have both values, where the mark was 5 of 6. No single step's measured barrier was found.", "A search with twice the effort and another seed led DFT to a highest saddle or a product over 0.1 eV lower in 8 of 28 repeated cases (by up to 1.19 eV), and to another sort of outcome in 3. On bare oxides alone, it found a lower one in 4 of 7. A finer k-mesh changed 14 cases' energies by 0.003 eV on average (0.4% of their mean size), and by at most 0.01.", "Molecules and crystals passed our check of the changes between like cases, against measured or tabulated enthalpies, which include the vibrations that these energies lack. r²SCAN+rVV10's mean errors, with their shares of the enthalpies' mean size, were 0.17 eV (5%) for 19 sublimations of halides, 0.10 eV (9%) for 13 gaseous dimers and adducts, 0.31 eV (33%) for 9 gas reactions that each exchange two to four F for Cl (half of it from InF₃ alone) and 0.33 eV (35%) for 4 reactions that form gaseous acetylacetonates. In the first two groups its values mostly lie above the enthalpies. On r²SCAN+rVV10's structures the four shares were 4, 8, 50 and 52% in HSE06-D3(BJ); 11, 10, 39 and 46% in rev-vdW-DF2; 43, 42, 41 and 53% in RPBE; 4, 5, 35 and 24% in ωB97M-V.", "Energies are electronic ones, extrapolated to no smearing, with no zero-point, thermal or entropy terms and no spin–orbit coupling. They hold for this slab and coverage, and the slab's size wasn't varied for this case."], "doubts": ["Its metal atoms are sixfold, under a closed layer of bridging F, so it's probably far less reactive than a rough fluorinated surface.", "Some of these results are doubtful; see the notes after them."], "reacting_bonds": {"site_and_mechanism": "Si goes to a bridging F of the same Al atom", "bonds_to_form": ["Cl129–Al104", "Si127–F113"], "bonds_to_break": ["Si127–Cl129"], "bonds_free_to_break_or_stay": ["F113–Al95", "F113–Al104"]}, "outcome": "One saddle was found on the path.", "values": [{"quantity": "barrier", "definition": "The energy of the saddle less that of the path's start.", "eV": {"r²SCAN+rVV10": 2.83, "HSE06-D3(BJ)": 2.87, "rev-vdW-DF2": 2.73, "RPBE": 3.27, "ωB97M-V": 2.71}, "agreement": "The slab's 4 methods with dispersion span 0.16 eV, or 6% of r²SCAN+rVV10's value.", "zero_point_term_to_add_eV": {"r²SCAN+rVV10": -0.02}}, {"quantity": "saddle's energy from the gas", "definition": "The energy of the saddle less that of the reactants apart. It's negative where the saddle lies below the gas's level.", "eV": {"r²SCAN+rVV10": 2.55, "HSE06-D3(BJ)": 2.49, "rev-vdW-DF2": 2.49, "RPBE": 3.43, "ωB97M-V": 2.4}, "agreement": "The slab's 4 methods with dispersion agree on the sign, and span 0.15 eV, or 6% of r²SCAN+rVV10's value. RPBE, without dispersion, has the same sign as r²SCAN+rVV10."}, {"quantity": "reverse barrier", "definition": "The energy of the saddle less that of the path's end.", "eV": {"r²SCAN+rVV10": 0.97, "HSE06-D3(BJ)": 0.99, "rev-vdW-DF2": 1.13, "RPBE": 1.91, "ωB97M-V": 0.97}, "agreement": "The slab's 4 methods with dispersion span 0.16 eV, or 16% of r²SCAN+rVV10's value.", "zero_point_term_to_add_eV": {"r²SCAN+rVV10": -0.01}}, {"quantity": "largest rise", "definition": "Each method's own largest rise from one state to a later one, between the reactants and the products, among the states that it calculated. In r²SCAN+rVV10 it's from the path's start to the saddle.", "eV": {"r²SCAN+rVV10": 2.83, "HSE06-D3(BJ)": 2.87, "rev-vdW-DF2": 2.73, "RPBE": 3.43, "ωB97M-V": 2.71}, "agreement": "The slab's 4 methods with dispersion span 0.16 eV, or 6% of r²SCAN+rVV10's value.", "zero_point_term_to_add_eV": {"r²SCAN+rVV10": -0.02}}, {"quantity": "adsorption energy", "definition": "The energy of the path's start less that of the reactants apart. It's negative where the gas binds, before it reacts. Only places near the reacting sites were searched.", "eV": {"r²SCAN+rVV10": -0.28, "HSE06-D3(BJ)": -0.38, "rev-vdW-DF2": -0.25, "RPBE": 0.15, "ωB97M-V": -0.31}, "agreement": "The slab's 4 methods with dispersion agree on the sign, and span 0.13 eV, or 46% of r²SCAN+rVV10's value. RPBE, without dispersion, has the opposite sign to r²SCAN+rVV10."}, {"quantity": "reaction energy", "definition": "The energy of the products apart less that of the reactants apart. It's negative where the step releases energy. The surface after was relaxed from this path's end, and may not be in its lowest form.", "eV": {"r²SCAN+rVV10": 2.47, "HSE06-D3(BJ)": 2.4, "rev-vdW-DF2": 2.14, "RPBE": 1.63, "ωB97M-V": 2.36}, "agreement": "The slab's 4 methods with dispersion agree on the sign, and span 0.33 eV, or 13% of r²SCAN+rVV10's value. RPBE, without dispersion, has the same sign as r²SCAN+rVV10."}, {"quantity": "reaction energy before anything leaves", "definition": "The energy of the path's end less that of the reactants apart.", "eV": {"r²SCAN+rVV10": 1.57, "HSE06-D3(BJ)": 1.49, "rev-vdW-DF2": 1.36, "RPBE": 1.51, "ωB97M-V": 1.43}, "agreement": "The slab's 4 methods with dispersion agree on the sign, and span 0.21 eV, or 13% of r²SCAN+rVV10's value. RPBE, without dispersion, has the same sign as r²SCAN+rVV10."}, {"quantity": "desorption energy of what leaves", "definition": "The energy of the products apart less that of the path's end. It includes the surface's relaxation afterwards, and no barrier to it was searched for.", "eV": {"r²SCAN+rVV10": 0.9, "HSE06-D3(BJ)": 0.91, "rev-vdW-DF2": 0.79, "RPBE": 0.12, "ωB97M-V": 0.93}, "agreement": "The slab's 4 methods with dispersion agree on the sign, and span 0.14 eV, or 16% of r²SCAN+rVV10's value. RPBE, without dispersion, has the same sign as r²SCAN+rVV10."}, {"quantity": "reaction energy once the surface has settled", "definition": "The same equation's energy, with the surface after in the lowest form that a separate search found for the ligand on that atom. It was relaxed by DFT, at a cutoff of 570 eV throughout, and no path to it was calculated. This record's doubts don't cover that form.", "eV": {"r²SCAN+rVV10": 0.76, "rev-vdW-DF2": 0.74, "RPBE": 0.96, "HSE06-D3(BJ)": 0.65, "ωB97M-V": 0.69}, "agreement": "The slab's 4 methods with dispersion agree on the sign, and span 0.11 eV, or 14% of r²SCAN+rVV10's value. RPBE, without dispersion, has the same sign as r²SCAN+rVV10."}], "rate_constants": {"about": "log₁₀ of rates in s⁻¹ over one saddle at one site, by harmonic transition-state theory. Each takes its method's energies, and r²SCAN+rVV10's quantum vibrations of the atoms that the zero-point terms cover, with those under 50 cm⁻¹ raised to that. The spread is that of the methods with dispersion. It isn't the whole error, since tunnelling, other paths, anharmonic motion and the other atoms' entropy are left out. None is given where a barrier is too low for the theory, or from a molecule that the method binds by under 3kT. They haven't been checked against measurements, and aren't rates of growth or etching.", "tables": [{"of": "From the path's start over the saddle. The molecule can desorb instead, so this doesn't rank gases by how readily they react.", "rates": [{"celsius": 150, "log10_per_second": {"r²SCAN+rVV10": -20.8, "HSE06-D3(BJ)": -21.3, "rev-vdW-DF2": -19.7, "RPBE": null, "ωB97M-V": -19.4}, "spread_in_decades": 1.9}, {"celsius": 250, "log10_per_second": {"r²SCAN+rVV10": -14.4, "HSE06-D3(BJ)": -14.8, "rev-vdW-DF2": -13.5, "RPBE": null, "ωB97M-V": -13.3}, "spread_in_decades": 1.5}, {"celsius": 350, "log10_per_second": {"r²SCAN+rVV10": -10.0, "HSE06-D3(BJ)": -10.3, "rev-vdW-DF2": -9.2, "RPBE": null, "ωB97M-V": -9.1}, "spread_in_decades": 1.2}]}, {"of": "Backwards from the path's end over the saddle. The molecule can desorb instead, so this doesn't rank gases by how readily they react.", "rates": [{"celsius": 150, "log10_per_second": {"r²SCAN+rVV10": 0.5, "HSE06-D3(BJ)": 0.3, "rev-vdW-DF2": -1.3, "RPBE": -10.7, "ωB97M-V": 0.6}, "spread_in_decades": 1.9}, {"celsius": 250, "log10_per_second": {"r²SCAN+rVV10": 2.7, "HSE06-D3(BJ)": 2.5, "rev-vdW-DF2": 1.2, "RPBE": null, "ωB97M-V": 2.8}, "spread_in_decades": 1.6}, {"celsius": 350, "log10_per_second": {"r²SCAN+rVV10": 4.2, "HSE06-D3(BJ)": 4.1, "rev-vdW-DF2": 3.0, "RPBE": null, "ωB97M-V": 4.3}, "spread_in_decades": 1.3}]}]}, "states": {"about": "All of these are r²SCAN+rVV10's, unless a key names another method. An atom's number is its place in the cell, and a bonded neighbour is any atom within about 1.3 times the sum of the covalent radii, which at a saddle can be a mere contact. Energies count from the surface before the step, with any arriving gas far away. An imaginary wavenumber is from DFT's curvature along a direction that the optimiser's model gave, so its size is a lower limit. Stiff vibrations are the harmonic ones above 1300 cm⁻¹, of the atoms around the reacting bonds alone. A slab's gap and edges are those of the whole thin slab at its k-points, surface states and underside included, so they aren't the material's own. Where a molecule has no bound empty level, its LUMO is a state of its box. The dipole is the whole cell's, and is positive where its positive end is on top.", "in_order": [{"state": "the surface before the step", "is": "a minimum", "lengths_Å": {"F113–Al95": 1.85, "F113–Al104": 1.76}, "bonded_neighbours_Å": {"Al95": "F110 1.84, F113 1.85, F119 1.85, O81 1.88, O73 1.88, O88 1.88", "Al104": "F113 1.76, F116 1.76, F120 1.76, O79 1.92, O74 1.92, O73 1.92", "F113": "Al104 1.76, Al95 1.85"}, "bader_charges_e": {"Al95": 2.62, "Al104": 2.62, "F113": -0.89}, "gap_eV": {"r²SCAN+rVV10": 7.71, "HSE06-D3(BJ)": 8.7}, "band_edges_from_the_vacuum_eV": {"r²SCAN+rVV10": {"highest_filled": -9.32, "lowest_empty": -1.61}, "HSE06-D3(BJ)": {"highest_filled": -10.19, "lowest_empty": -1.5}}, "dipole_e_Å": -0.04}, {"state": "the arriving gas", "is": "a molecule of SiC₂H₇Cl", "lengths_Å": {"Si127–Cl129": 2.07}, "stiff_vibrations_per_cm": [2217], "bonded_neighbours_Å": {"Si127": "H128 1.48, C130 1.86, C134 1.86, Cl129 2.07", "Cl129": "Si127 2.07"}, "bader_charges_e": {"Si127": 2.92, "Cl129": -0.8}, "homo_lumo_gap_eV": {"r²SCAN+rVV10": 7.35, "HSE06-D3(BJ)": 7.63}}, {"state": "the path's start", "is": "a minimum", "energy_eV": -0.28, "lengths_Å": {"Cl129–Al104": 3.81, "Si127–F113": 3.41, "Si127–Cl129": 2.08, "F113–Al95": 1.84, "F113–Al104": 1.76}, "stiff_vibrations_per_cm": [2235], "bonded_neighbours_Å": {"Al95": "F113 1.84, F110 1.85, F119 1.85, O73 1.88, O81 1.88, O88 1.88", "Al104": "F116 1.75, F120 1.76, F113 1.76, O79 1.92, O74 1.93, O73 1.93", "F113": "Al104 1.76, Al95 1.84", "Si127": "H128 1.48, C134 1.86, C130 1.86, Cl129 2.08", "Cl129": "Si127 2.08"}, "bader_charges_e": {"Al95": 2.62, "Al104": 2.62, "F113": -0.89, "Si127": 2.92, "Cl129": -0.8, "sum over the atoms from the gas": 0.02}, "gap_eV": {"r²SCAN+rVV10": 6.03, "HSE06-D3(BJ)": 6.76}, "dipole_e_Å": 0.14}, {"state": "the saddle", "is": "a saddle", "energy_eV": 2.55, "lengths_Å": {"Cl129–Al104": 2.28, "Si127–F113": 1.97, "Si127–Cl129": 2.67, "F113–Al95": 2.36, "F113–Al104": 1.82}, "angles_deg": {"Si127–Cl129–Al104": 83, "F113–Al104–Cl129": 85, "Cl129–Si127–F113": 72, "Al95–F113–Si127": 128, "Al104–F113–Si127": 119}, "imaginary_wavenumber_per_cm": 138, "stiff_vibrations_per_cm": [2320], "bonded_neighbours_Å": {"Al95": "O73 1.78, O81 1.84, O88 1.85, F119 1.85, F110 1.86, F113 2.36", "Al104": "F116 1.71, F120 1.72, F113 1.82, O79 2.03, Cl129 2.28", "F113": "Al104 1.82, Al95 2.36, Si127 1.97", "Si127": "H128 1.47, C134 1.85, C130 1.85, F113 1.97, Cl129 2.67", "Cl129": "Al104 2.28, Si127 2.67"}, "bader_charges_e": {"Al95": 2.61, "Al104": 2.61, "F113": -0.92, "Si127": 2.89, "Cl129": -0.76}, "gap_eV": {"r²SCAN+rVV10": 5.85, "HSE06-D3(BJ)": 6.73}, "dipole_e_Å": 0.54, "other_bonds_since_the_reactants": "O73–Al104 and O74–Al104 parted"}, {"state": "the path's end", "is": "a minimum", "energy_eV": 1.57, "lengths_Å": {"Cl129–Al104": 2.09, "Si127–F113": 1.7, "Si127–Cl129": 3.72, "F113–Al95": 3.88, "F113–Al104": 1.91}, "stiff_vibrations_per_cm": [2292], "bonded_neighbours_Å": {"Al95": "O73 1.74, O81 1.82, O88 1.86, F119 1.86, F110 1.87", "Al104": "F116 1.70, F120 1.72, F113 1.91, F114 1.97, Cl129 2.09", "F113": "Si127 1.70, Al104 1.91", "Si127": "H128 1.47, F113 1.70, C130 1.84, C134 1.84", "Cl129": "Al104 2.09"}, "bader_charges_e": {"Al95": 2.6, "Al104": 2.6, "F113": -0.91, "Si127": 2.99, "Cl129": -0.81}, "gap_eV": {"r²SCAN+rVV10": 6.44, "HSE06-D3(BJ)": 7.49}, "dipole_e_Å": 1.11, "other_bonds_since_the_reactants": "Al104–F114 formed, and O73–Al104, O74–Al104 and O79–Al104 parted"}, {"state": "the surface after the step", "is": "a minimum", "lengths_Å": {"Cl129–Al104": 2.05}, "bonded_neighbours_Å": {"Al95": "O73 1.75, O81 1.82, O88 1.86, F119 1.86, F110 1.86", "Al104": "F116 1.69, F120 1.71, F114 1.78, Cl129 2.05", "Cl129": "Al104 2.05"}, "bader_charges_e": {"Al95": 2.61, "Al104": 2.59, "Cl129": -0.8}, "gap_eV": {"r²SCAN+rVV10": 6.49, "HSE06-D3(BJ)": 7.53}, "band_edges_from_the_vacuum_eV": {"r²SCAN+rVV10": {"highest_filled": -8.24, "lowest_empty": -1.74}, "HSE06-D3(BJ)": {"highest_filled": -9.15, "lowest_empty": -1.62}}, "dipole_e_Å": 0.34, "other_bonds_since_the_reactants": "Al104–F114 formed, and O73–Al104, O74–Al104, O79–Al104 and Al92–F114 parted"}, {"state": "the leaving gas", "is": "a molecule of SiC₂H₇F", "lengths_Å": {"Si127–F113": 1.61}, "stiff_vibrations_per_cm": [2209], "bonded_neighbours_Å": {"F113": "Si127 1.61", "Si127": "H128 1.49, F113 1.61, C130 1.85, C134 1.85"}, "bader_charges_e": {"F113": -0.88, "Si127": 3.03}, "homo_lumo_gap_eV": {"r²SCAN+rVV10": 7.66, "HSE06-D3(BJ)": 8.0}}]}, "structures": {"about": "Positions in Å of the reacting groups and the atoms that hold them, with the vacuum along +z. The minima and saddles are r²SCAN+rVV10's. The slab is periodic in its plane, so two bonded atoms may be printed a cell apart.", "the path's start": "O73 1.11 0.96 10.24; O74 0.28 -1.44 10.24; O79 -1.39 0.48 10.24; O81 3.87 1.67 10.24; O88 3.11 -1.07 10.24; Al95 2.69 0.52 11.15; Al104 0.00 0.00 11.49; F110 2.57 1.96 12.31; F113 1.52 -0.31 12.31; F114 -2.98 1.24 12.31; F116 -1.04 -1.16 12.30; F119 4.01 -0.09 12.31; F120 -0.48 1.48 12.30; Si127 1.75 -1.05 15.63; H128 1.94 -2.06 14.56; Cl129 -0.10 -0.18 15.29; C130 1.71 -1.88 17.29; H131 1.52 -1.15 18.08; H132 0.92 -2.64 17.33; H133 2.66 -2.37 17.50; C134 3.04 0.28 15.54; H135 4.04 -0.15 15.61; H136 2.97 0.83 14.60; H137 2.91 0.99 16.36", "the saddle": "O73 1.14 0.97 10.24; O74 0.28 -1.50 10.25; O79 -1.40 0.47 10.42; O81 3.88 1.68 10.22; O88 3.08 -1.08 10.24; Al95 2.68 0.55 11.02; Al104 -0.43 0.12 12.17; F110 2.54 1.92 12.28; F113 1.26 -0.36 12.67; F114 -2.93 1.31 12.31; F116 -1.25 -1.38 12.30; F119 3.90 -0.08 12.27; F120 -0.38 1.84 12.19; Si127 1.66 -0.69 14.58; H128 2.92 -1.24 14.09; Cl129 -0.82 0.31 14.41; C130 0.78 -2.10 15.38; H131 0.12 -1.77 16.18; H132 0.18 -2.65 14.66; H133 1.54 -2.79 15.78; C134 2.04 0.91 15.42; H135 3.06 0.88 15.79; H136 1.95 1.74 14.72; H137 1.34 1.10 16.24", "the path's end": "O73 1.16 1.00 10.20; O74 0.29 -1.51 10.22; O79 -1.47 0.51 10.18; O81 3.90 1.69 10.23; O88 3.08 -1.08 10.22; Al95 2.67 0.57 10.96; Al104 -1.35 0.28 13.31; F110 2.53 1.91 12.26; F113 0.36 -0.20 13.99; F114 -2.89 1.09 12.37; F116 -1.31 -1.16 12.41; F119 3.71 -0.16 12.33; F120 -0.54 1.50 12.41; Si127 1.09 -1.20 15.16; H128 2.29 -1.66 14.44; Cl129 -2.26 0.42 15.19; C130 -0.11 -2.55 15.52; H131 -0.98 -2.18 16.06; H132 -0.44 -3.05 14.61; H133 0.39 -3.30 16.15; C134 1.46 -0.06 16.55; H135 2.01 -0.58 17.33; H136 2.08 0.78 16.21; H137 0.54 0.34 16.98"}, "notes_on_the_results": {"doubts": ["By the surface after the step, Al104 has lost 3 further bonds and risen 1.8 Å. So this path also pulls that atom from its site, and says little about the step at a more open one.", "This path leaves the surface 1.71 eV above its lowest form, so its reaction energy, and any rise to its products, overstate what the exchange has to cost."]}, "run_times": ["search for a molecule's low forms with the learned potential OrbMol-v2, 2 runs (11 atoms): 16 s each on 8 vCPUs (AMD EPYC).", "search for the step's paths with the learned potential PET-MAD and D3(BJ) (137 atoms): 3,851 s on 16 vCPUs (AMD EPYC).", "r²SCAN+rVV10 relaxation, with the learned potential PET-MAD choosing the steps, 7 runs (126 to 137 atoms): 31 to 121 s each on 16 vCPUs (AMD EPYC, Intel Xeon).", "r²SCAN+rVV10 single point, with a search for lower electronic states, 10 runs (126 to 137 atoms): 44 to 188 s each on 16 vCPUs (AMD EPYC, Intel Xeon).", "r²SCAN+rVV10 relaxation of a molecule in the DFT code, with the learned potential PET-MAD choosing the steps, 3 runs (11 atoms): 23 to 50 s each on 8 vCPUs (AMD EPYC).", "r²SCAN+rVV10 single point of a molecule in the DFT code, with a search for lower electronic states, 5 runs (11 atoms): 29 to 42 s each on 8 vCPUs (AMD EPYC).", "r²SCAN+rVV10 search for saddles and their ends in the DFT code, with the learned potential PET-MAD choosing the steps (137 atoms): 791 s on 16 vCPUs (AMD EPYC).", "rev-vdW-DF2 single point of a molecule in the DFT code, with a search for lower electronic states, 4 runs (11 atoms): 20 to 28 s each on 8 vCPUs (AMD EPYC).", "RPBE single point of a molecule in the DFT code, with a search for lower electronic states, 4 runs (11 atoms): 12 to 15 s each on 8 vCPUs (AMD EPYC).", "HSE06-D3(BJ) single point of a molecule in the DFT code, with a search for lower electronic states, 4 runs (11 atoms): 26 to 35 s each on 8 vCPUs (AMD EPYC).", "ωB97M-V single point of a molecule in the DFT code, with a search for lower electronic states, 2 runs (11 atoms): 77 to 90 s each on 8 vCPUs (AMD EPYC).", "rev-vdW-DF2 single point, with a search for lower electronic states, 2 runs (126 atoms): 33 to 46 s each on 16 vCPUs (AMD EPYC).", "RPBE single point, with a search for lower electronic states, 2 runs (126 atoms): 21 to 27 s each on 16 vCPUs (AMD EPYC).", "HSE06-D3(BJ) single point, with a search for lower electronic states, 2 runs (126 atoms): 12 to 15 s each on one H200.", "ωB97M-V single point, with a search for lower electronic states, 2 runs (126 atoms): 25 to 28 s each on one H200.", "rev-vdW-DF2 single points on 4 structures in the DFT code, with a search for lower electronic states (137 atoms): 270 s on 16 vCPUs (Intel Xeon).", "RPBE single points on 4 structures in the DFT code, with a search for lower electronic states (137 atoms): 313 s on 16 vCPUs (Intel Xeon).", "HSE06-D3(BJ) single points on 4 structures in the DFT code, with a search for lower electronic states (137 atoms): 55 s on one H200.", "ωB97M-V single points on 4 structures in the DFT code, with a search for lower electronic states (137 atoms): 108 s on one H200.", "r²SCAN+rVV10 force constants by finite differences in the DFT code, 5 runs (126 to 137 atoms): 568 to 1,333 s each on 16 vCPUs (AMD EPYC, Intel Xeon).", "r²SCAN+rVV10 force constants by finite differences in the DFT code, 2 runs (11 atoms): 145 to 177 s each on 8 vCPUs (AMD EPYC).", "search for bound states with the learned potential PET-MAD and D3(BJ) (137 atoms): 298 s on 16 vCPUs (Intel Xeon).", "search for low forms with the learned potential PET-MAD and D3(BJ) (126 atoms): 1,350 s on 16 vCPUs (AMD EPYC).", "r²SCAN+rVV10 relaxation of a molecule in the DFT code, with the learned potential OrbMol-v2 choosing the steps, 2 runs (11 atoms): 19 to 21 s each on 16 vCPUs (AMD EPYC).", "a run of the DFT code that needed more memory, 2 runs (11 atoms): 24 to 42 s each on 8 vCPUs (AMD EPYC).", "ωB97M-V single point of a molecule in the DFT code, with a search for lower electronic states (11 atoms): 19 s on one H100.", "ωB97M-V single point of a molecule in the DFT code, with a search for lower electronic states (11 atoms): 17 s on one H200."]}